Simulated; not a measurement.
{"formula": "RhPd2In3", "space_group": "P4/mmm", "property": "relaxed structure and formation energy", "method": {"name": "r²SCAN", "program": "dft", "known_error": "On alloys and other crystals with few anions or none in our tests, it missed measured formation enthalpies by 0.05 eV per atom and volumes by 1.5% on average. Its competing phases and elements may have used any of our builds. Put on one zero, their energies agreed within 0.13 meV per atom in nine of ten, but about one magnetic run in fifty ended in another state."}, "notes": ["A learned potential took the relaxation's first steps, and DFT finished it. No distortion of lower symmetry was looked for, except any that an order of spins or orbitals brings, so the crystal may be unstable against one.", "The hull is built from a list of measured and predicted phases of these elements, in the same method. Most of those were relaxed by a learned potential and then loosely by DFT, which in a few left the potential's cell as it was.", "In our tests the cohesive energies of 22 transition metals missed by 0.4 eV per atom on average, and a compound carries its elements' errors in proportion.", "The states at the Fermi level are averaged over about 0.1 eV.", "A label such as In1 counts that element's sites, in the structure's order.", "The formation energy is relative to fcc Rh, fcc Pd (ferromagnetic in r²SCAN, unlike the real metal; the moments lower that metal by about 10 meV per Pd atom) and tetragonal In.", "Our list of phases has no other structure of this formula, so none was compared."], "caution": "Some of these results are doubtful; see the notes after them.", "values": {"formation_energy_eV_per_atom": -0.54, "energy_above_hull_meV_per_atom": 14, "cohesive_energy_eV_per_atom": 4.01, "band_gap_eV": 0.0, "states_at_fermi_level_per_eV_per_atom": 0.42, "unenhanced_sommerfeld_coefficient_mJ_per_K2_per_mol_of_atoms": 0.98, "density_g_per_cm3": 10.67, "volume_Å3_per_atom": 17.12, "magnetic_order": "ferromagnetic", "kind_of_order_is_decided_in_this_method": false, "net_moment_μB_per_formula_unit": 0.13, "dimensions_of_bonding": 3, "is_polar": false, "nearest_neighbours_Å": {"Rh–In": 2.79, "Pd–In": 2.82}, "neighbours": {"Rh": "8 In at 2.79 Å, 4 Rh at 3.20 Å and 2 Pd at 3.30 Å", "Pd": "8 In (4 at 2.82 and 4 at 2.84 Å), 4 Pd at 3.20 Å and 1 Rh at 3.30 Å", "In1": "8 Pd at 2.84 Å and 4 In at 3.20 Å", "In2": "4 Rh at 2.79 Å, 4 Pd at 2.82 Å and 5 In (4 at 3.20 and 1 at 3.25 Å)"}, "lowest_mixture_of_other_formulas": [{"formula": "Pd13In9", "space_group": "P-3m1", "share_of_atoms": 0.349, "formation_energy_eV_per_atom": -0.588, "structure_is_by_analogy": true}, {"formula": "RhIn", "space_group": "Pm-3m", "share_of_atoms": 0.333, "formation_energy_eV_per_atom": -0.515, "structure_is_from": "the Materials Project"}, {"formula": "Pd2In3", "space_group": "P-3m1", "share_of_atoms": 0.318, "formation_energy_eV_per_atom": -0.556, "structure_is_from": "the Materials Project"}], "energy_above_that_mixture_meV_per_atom": 14}, "structure": {"cell": {"a": 3.201, "c": 10.024}, "sites": [["Rh", "1a", 0, 0, 0], ["Pd", "2g", 0, 0, 0.3291], ["In", "1d", 0.5, 0.5, 0.5], ["In", "2h", 0.5, 0.5, 0.162]], "relaxed_in": "r²SCAN", "before_relaxation": {"source": "a calculated one from the Alexandria database", "space_group": "P4/mmm", "cell": {"a": 3.255, "c": 9.975}, "sites": [["Rh", "1a", 0, 0, 0], ["Pd", "2g", 0, 0, 0.3286], ["In", "1d", 0.5, 0.5, 0.5], ["In", "2h", 0.5, 0.5, 0.1623]]}}, "notes_on_the_results": {"notes": ["In a separate calculation of its elastic constants at 0 K, a strain lowered the structure's energy, so it came out mechanically unstable. These values are for it undistorted.", "The relaxed crystal is itself among the listed phases, one from Alexandria.", "The magnetic order is undecided, since the lowest states are too close to rank with confidence. DFT often gives a metal weak moments that the real one lacks, so this one's may not be real."]}, "run_times": {"relaxation_and_ground_state": ["The learned potential PET-MAD, first guess at the structure, which DFT may not use (6 atoms): 11 s on 4 vCPUs (AMD EPYC).", "r²SCAN single point, 13 runs: from 5 s (6 atoms, 324 k-points, light settings) to 45 s (12 atoms, 192 k-points, spin-polarised, light settings) on 4 vCPUs (AMD EPYC), summing to 4.1 min.", "r²SCAN single point (12 atoms, 484 k-points, spin-polarised): 12 s on 16 vCPUs (AMD EPYC).", "r²SCAN relaxation, 2 runs (6 atoms, spin-polarised, 5 steps): 10 s (384 k-points) and 15 s (864 k-points) on 16 vCPUs (AMD EPYC).", "r²SCAN single point with band energies (6 atoms, 968 k-points, bands at 211 k-points, spin-polarised): 11 s on 16 vCPUs (AMD EPYC).", "Together these used 30 vCPU-minutes."]}}